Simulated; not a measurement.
{"formula": "Cs3Bi3SnS8", "space_group": "R-3m", "property": "spin–orbit splittings at the band edges", "method": {"name": "r²SCAN with spin–orbit coupling", "program": "dft", "known_error": "In our tests on 11 semiconductors with no atom heavier than tellurium, r²SCAN's split-off energies were typically 5% under the measured ones (in Carrier and Wei, arXiv:cond-mat/0403409), while its gaps are usually too narrow, and its spin splittings have had only one test against measurement (Sakano et al., arXiv:1205.3005)."}, "notes": ["The bands, and so the gap, were made self-consistent with spin–orbit coupling, with no atom moved.", "The crystal has an inversion, which with time reversal keeps every level twofold, so no band's spins are split.", "Coordinates of k are in the reciprocal axes of the conventional cell."], "caution": "The crystal's structure or ground state is in some doubt; see the notes after the results.", "structure": {"cell": {"a": 8.079, "c": 24.745}, "sites": [["Cs", "9d", 0.5, 0, 0.5], ["Bi", "9e", 0.5, 0, 0], ["Sn", "3a", 0, 0, 0], ["S", "6c", 0, 0, 0.2694], ["S", "18h", 0.1534, 0.8466, 0.0597]], "relaxed_in": "r²SCAN+rVV10", "starting_structure": "a calculated one from the Alexandria database"}, "values": {"r²SCAN_gap_without_the_coupling_eV": 1.26, "r²SCAN_gap_with_the_coupling_eV": 1.24, "valence_top_at": "zone-boundary point k = (0.5, 0, 0.5)", "conduction_bottom_at": "Γ", "valence_spin_splitting_meV": 0, "valence_spin_splitting_coefficient_α_eV_Å": 0, "conduction_spin_splitting_meV": 0, "conduction_spin_splitting_coefficient_α_eV_Å": 0}, "ground_state": {"method": "r²SCAN+rVV10", "program": "dft", "energy_above_hull_meV_per_atom": 34, "magnetic_order": "none"}, "notes_on_the_results": {"notes": ["Without the coupling, the valence edge at the zone-boundary point k = (0.5, 0, 0.5) has three levels within 276 meV. With it, the second pair of levels there lies 88 meV lower than the first, and the third 280 meV lower. The closest fit to one threefold level has a split-off energy of 35 meV. That doesn't count as a value, since unrelated levels can fit so small an energy by chance.", "Without the coupling, the conduction edge isn't a threefold level that lies clear of the other bands, so it gets no split-off energy.", "The remaining notes are on the crystal's structure and ground state.", "Spin–orbit coupling narrows the gap in r²SCAN+rVV10 little, if at all. In our tests on such compounds of Pb, Bi or Po, that gap was typically 20 to 30% narrower than HSE06's, which may itself be too wide."]}, "run_times": {"this_property": ["r²SCAN single point, 2 runs (15 atoms): 14 s (25 k-points) and 27 s (108 k-points) on 4 vCPUs (Intel Xeon).", "r²SCAN single point with band energies (15 atoms, 25 k-points, bands at 29 k-points): 32 s on 4 vCPUs (Intel Xeon).", "r²SCAN single point with band energies, 2 runs (15 atoms, 25 k-points, bands at 30 k-points): 4 s each on 16 vCPUs (AMD EPYC).", "r²SCAN+SOC single point with band energies (15 atoms, 25 k-points, with a search for the band edges over many further k-points): 13 s on 16 vCPUs (Intel Xeon).", "Together these used 10 vCPU-minutes."]}}